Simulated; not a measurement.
{"series": "Ta((CH3)3CN)(N(CH3)2)3* + H* → Ta((CH3)3CN)(N(CH3)2)2* + HN(CH3)2*, on the clean faces of conductors", "what_changes": "the face", "about": "These values are gathered from the members' own records, and the series may have further members that aren't given here. A pair of members is compared in the methods that have both. The methods disagree on it if two put it in opposite orders, each by more than any stated margin, and it's otherwise too close to tell if one is within that margin. Signs are counted likewise. A percentage is null where the mean size is within the margin. Agreement between methods doesn't show that they're right.", "quantities": [{"quantity": "the reaction's energy, in eV", "methods_and_checks": ["Plane-wave PAW DFT. rev-vdW-DF2 made the structures and vibrations, from starts that learned potentials proposed, and r²SCAN+rVV10, optB88-vdW and RPBE are single points on those structures. optB88-vdW is close kin to rev-vdW-DF2, so their agreement shows little, and RPBE has no dispersion, so it binds large fragments too weakly. A star marks what is adsorbed. Each fragment is alone in its cell on a clean face, where a film that grows is crowded and rough. Energies are electronic, with no zero-point energy unless they say so. Against 9 binding energies of H, O and small molecules on Ru, Rh and Ir, derived from measurements, the mean absolute error was 0.33 eV (29% of the mean size) in rev-vdW-DF2, 0.49 (43%) in r²SCAN+rVV10, 0.33 (29%) in optB88-vdW and 0.29 (25%) in RPBE. In rev-vdW-DF2, all of them were too strong. RPBE's error is mostly that of NH₃ and two alkanes, which it binds too weakly or not at all. In rev-vdW-DF2, 7 differences between them of over 0.2 eV (0.61 on average) were 25% off, and 100% had the right sign. So rev-vdW-DF2 missed our pass mark (0.2 eV and 25%, with differences under 50% off and 85% right in sign). Trends between faces are barely tested. No measured case had a halogen, a precursor or a large ligand, or was on Mo or a compound. In all 26 whole reactions that were checked against tabulated enthalpies (of metal halides, carbonyls and RuO₄), all four methods put the way from the gaseous precursor to the film too far uphill, by a mean 1.6 to 1.9 eV a molecule (47% to 57% of the mean size). Their spread doesn't show this error, and how it's shared among the steps is unknown."], "members": [{"member": "Al₃Ta(110)", "rev-vdW-DF2": -0.64, "r²SCAN+rVV10": -0.68, "optB88-vdW": -0.53, "RPBE": -1.23}, {"member": "TaSi₂(10-12)", "note": "Ta((CH3)3CN)(N(CH3)2)3* is taken as it lands from the gas, with no full bond from its Ta to the slab. A form with one may be much lower, and may be the one in which it lands on another face.", "rev-vdW-DF2": -1.16, "r²SCAN+rVV10": -1.2, "optB88-vdW": -0.96, "RPBE": -0.95}, {"member": "ε-TaN(10-11)", "rev-vdW-DF2": -1.08, "r²SCAN+rVV10": -1.14, "optB88-vdW": -1.03, "RPBE": -1.11}], "agreement": {"margin": 0.05, "all methods but RPBE": {"on_each_member's_sign": {"agree": 3, "disagree": 0}, "on_each_pair's_order": {"agree": 2, "disagree": 1}}, "all methods": {"on_each_member's_sign": {"agree": 3, "disagree": 0}, "on_each_pair's_order": {"agree": 0, "disagree": 3}}, "r²SCAN+rVV10 against rev-vdW-DF2": {"on_each_member's_sign": {"agree": 3, "disagree": 0}, "on_each_pair's_order": {"agree": 3, "disagree": 0}, "mean_difference": -0.0467, "mean_absolute_difference_as_percent_of_the_mean_size": 4.9, "mean_absolute_difference_in_changes_between_members_as_percent_of_their_mean_size": 3.8}, "optB88-vdW against rev-vdW-DF2": {"on_each_member's_sign": {"agree": 3, "disagree": 0}, "on_each_pair's_order": {"agree": 2, "disagree": 1}, "mean_difference": 0.12, "mean_absolute_difference_as_percent_of_the_mean_size": 12.5, "mean_absolute_difference_in_changes_between_members_as_percent_of_their_mean_size": 28.8}, "RPBE against rev-vdW-DF2": {"on_each_member's_sign": {"agree": 3, "disagree": 0}, "on_each_pair's_order": {"agree": 0, "disagree": 3}, "mean_difference": -0.137, "mean_absolute_difference_as_percent_of_the_mean_size": 28.8, "mean_absolute_difference_in_changes_between_members_as_percent_of_their_mean_size": 153.8}}}, {"quantity": "the barrier, as the rise from the reactants to the highest of them, the top and the products, in eV", "methods_and_checks": ["Plane-wave PAW DFT. rev-vdW-DF2 made the structures and vibrations, from starts that learned potentials proposed, and r²SCAN+rVV10, optB88-vdW and RPBE are single points on those structures. optB88-vdW is close kin to rev-vdW-DF2, so their agreement shows little, and RPBE has no dispersion, so it binds large fragments too weakly. A star marks what is adsorbed. Each fragment is alone in its cell on a clean face, where a film that grows is crowded and rough. Energies are electronic, with no zero-point energy unless they say so. Against 15 barriers of small molecules on Ru, Rh, Ir and NiAl, derived from measurements (three are those of functionals that match molecular beams, one of them RPBE), the mean absolute error was 0.41 eV (46% of the mean size) in rev-vdW-DF2, 0.50 (55%) in r²SCAN+rVV10, 0.35 (39%) in optB88-vdW and 0.16 (18%) in RPBE. On average rev-vdW-DF2 put the 7 from the gas 0.56 eV (77%) too low, the 5 splittings on the surface 0.29 eV (31%) too low and the 3 recombinations 0.28 eV (22%) too high. In rev-vdW-DF2, 29 differences between them of over 0.2 eV (0.87 on average) were 58% off, and 86% had the right sign. So rev-vdW-DF2 missed our pass mark (0.2 eV and 25%, with differences under 50% off and 85% right in sign). RPBE met it. Trends between faces are barely tested. No measured case had a halogen, a precursor or a large ligand, or was on Mo or a silicide. In all 26 whole reactions that were checked against tabulated enthalpies (of metal halides, carbonyls and RuO₄), all four methods put the way from the gaseous precursor to the film too far uphill, by a mean 1.6 to 1.9 eV a molecule (47% to 57% of the mean size). Their spread doesn't show this error, and how it's shared among the steps is unknown."], "members": [{"member": "Al₃Ta(110)", "rev-vdW-DF2": 1.13, "r²SCAN+rVV10": 1.23, "optB88-vdW": 1.23, "RPBE": 0.98}, {"member": "TaSi₂(10-12)", "note": "Ta((CH3)3CN)(N(CH3)2)3* is taken as it lands from the gas, with no full bond from its Ta to the slab. A form with one may be much lower, and may be the one in which it lands on another face. ", "rev-vdW-DF2": 1.28, "r²SCAN+rVV10": 1.51, "optB88-vdW": 1.27, "RPBE": 1.16}], "agreement": {"margin": 0.05, "all methods but RPBE": {"on_each_member's_sign": {"agree": 2, "disagree": 0}, "on_each_pair's_order": {"agree": 0, "disagree": 0, "too_close_to_tell": 1}}, "all methods": {"on_each_member's_sign": {"agree": 2, "disagree": 0}, "on_each_pair's_order": {"agree": 0, "disagree": 0, "too_close_to_tell": 1}}, "r²SCAN+rVV10 against rev-vdW-DF2": {"on_each_member's_sign": {"agree": 2, "disagree": 0}, "on_each_pair's_order": {"agree": 1, "disagree": 0}, "mean_difference": 0.165, "mean_absolute_difference_as_percent_of_the_mean_size": 13.7, "mean_absolute_difference_in_changes_between_members_as_percent_of_their_mean_size": 86.7}, "optB88-vdW against rev-vdW-DF2": {"on_each_member's_sign": {"agree": 2, "disagree": 0}, "on_each_pair's_order": {"agree": 0, "disagree": 0, "too_close_to_tell": 1}, "mean_difference": 0.045, "mean_absolute_difference_as_percent_of_the_mean_size": 4.6, "mean_absolute_difference_in_changes_between_members_as_percent_of_their_mean_size": 73.3}, "RPBE against rev-vdW-DF2": {"on_each_member's_sign": {"agree": 2, "disagree": 0}, "on_each_pair's_order": {"agree": 1, "disagree": 0}, "mean_difference": -0.135, "mean_absolute_difference_as_percent_of_the_mean_size": 11.2, "mean_absolute_difference_in_changes_between_members_as_percent_of_their_mean_size": 20.0}}}]}